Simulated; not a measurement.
{"material": "amorphous Al₇₅Si₂₅ oxynitride with 17% N", "family": "silicate glasses and oxynitrides", "design": {"base": "Al", "second": "Si", "second_percent": 25, "third": null, "third_percent": 0, "fourth": null, "fourth_percent": 0, "nitrogen": 17}, "nominal_atomic_percent": {"Al": 30.03, "N": 10.19, "O": 49.77, "Si": 10.01}, "method": "The learned potential PET-MAD-S 1.6 cooled 6 melts of about 100 atoms (starting temperature 3800 to 4100 K) at 83 to 89 K/ps, with its pressure corrected to DFT's, to 45% of their starting temperature, and then to 300 K in a few ps. r²SCAN+rVV10 then relaxed each glass's atoms and volume at 0 K. Springs kept the hot anions from pairing. So fast a quench leaves more disorder than a real glass has, and the composition may really crystallise or unmix. VASP then calculated the cells in r²SCAN+rVV10 at one k-point, without spin. A cell counts as relaxed if no force is over 0.15 eV/Å. A learned potential proposes how the ions follow a strain or a field, and directions in which it slides are pinned. That can leave one cell's modulus a fifth too high. The moduli are Voigt's averages, an upper bound. Neighbours are counted within 1.32 times the cation's usual distance to its three nearest anions, and their means are over the cations. The mean bond length averages each kind of bond's median. The formation energy is from the elements' crystals and molecules, whose runs had their own cutoff and k-meshes, with no correction. The electrons' responses are plain r²SCAN's. The spectrum is of independent electrons on a finer mesh, with the empty bands raised by HSE06's shift. Tauc's line is fitted where α is 30,000 to 200,000 per cm, and no gap is given where it ends well below the cells' lowest transitions. The index is at 633 nm, from ε∞ in a finite field, with that spectrum's dispersion.", "check_against_measurements": {"summary": "Against measurements on dense films and bulk glasses of oxides and oxynitrides, this method's mean error, and its root-mean-square error in a change, were: density 1% low and 5% (45 cases); Young's modulus 18% low and 21% (29 cases); index 1% high and 3% (34 cases); dielectric constant κ 3% low and 37% (76 cases); Tauc gap 13% low and 23% (31 cases, and 1 with no value). Over amorphous materials of all sorts, they were 1% high and 2% for 50 bond lengths, and 1% high and 13% for 53 coordination numbers. No formation energy or thermal conductivity was compared.", "properties": {"density": {"bar": "met", "least_change_taken_as_resolved": "12%"}, "Young's modulus": {"bar": "missed, with an error in a change of 21% (23% among films), against a bar of 11% and 64% for predicting no change", "least_change_taken_as_resolved": "26%"}, "refractive index": {"bar": "missed, with an error in a change of 4.1% among films, against a bar of 3.5% and 19% for predicting no change", "least_change_taken_as_resolved": "7%"}, "dielectric constant κ": {"bar": "missed, with an error in a change of 37% (45% among films), against a bar of 15% and 90% for predicting no change", "least_change_taken_as_resolved": "57%"}, "Tauc gap": {"bar": "missed, with an error in a change of 23%, against a bar of 9% and 39% for predicting no change", "least_change_taken_as_resolved": "26%"}, "mean bond length": {"bar": "missed, with an error in a change of 2.7% among films, against a bar of 2% and 22% for predicting no change", "least_change_taken_as_resolved": "4%"}, "mean coordination number": {"bar": "missed, with an error in a change of 13% (15% among films), against a bar of 10% and 69% for predicting no change", "least_change_taken_as_resolved": "17%"}}}, "density_g_per_cm3": {"mean": 3.024, "standard_error": 0.033, "cells": 6}, "youngs_modulus_gpa": {"mean": 156.334, "standard_error": 3.845, "cells": 5}, "refractive_index": {"mean": 1.718, "standard_error": 0.01, "cells": 4}, "static_dielectric_constant": {"mean": 8.417, "standard_error": 0.376, "cells": 4}, "tauc_gap_ev": {"mean": 5.159, "standard_error": 0.086, "cells": 4}, "mean_coordination": {"mean": 4.365, "standard_error": 0.03, "cells": 6}, "mean_bond_length_angstrom": {"mean": 1.788, "standard_error": 0.003, "cells": 6}, "formation_energy_ev_per_atom": {"mean": -2.778, "standard_error": 0.008, "cells": 6}, "reuss_lower_bound_on_youngs_modulus_gpa": 145.553, "neighbours": {"Al": {"N": {"number": 0.84, "median_distance_angstrom": 1.87}, "O": {"number": 3.635, "median_distance_angstrom": 1.817}}, "N": {"Al": {"number": 2.492, "median_distance_angstrom": 1.87}, "Si": {"number": 0.984, "median_distance_angstrom": 1.702}}, "O": {"Al": {"number": 2.193, "median_distance_angstrom": 1.817}, "Si": {"number": 0.607, "median_distance_angstrom": 1.642}}, "Si": {"N": {"number": 1.0, "median_distance_angstrom": 1.702}, "O": {"number": 3.033, "median_distance_angstrom": 1.642}}}, "spectrum": {"note": "Near and below the gap it includes the defect states that so fast a quench leaves.", "photon_energy_ev": [4.2, 4.7, 5.2, 5.7, 6.2, 6.7, 7.2, 7.7, 8.2], "epsilon_2": [0.002, 0.019, 0.05, 0.11, 0.236, 0.389, 0.545, 0.9, 1.171]}, "notes_on_the_results": {"remarks": ["Cell 2 gave no elastic constants. They came out unstable, which this method's noise can cause.", "HSE06's highest filled and lowest empty levels at Γ, which may be a defect's, lie 4.45, 4.25, 4.98, 4.46 eV apart in the cells. It puts the six levels on each side of the gap 0.99 eV further apart, on average, than r²SCAN does.", "Tauc's line is fitted to the cells' mean r²SCAN spectrum of independent electrons, raised by that much, where α is 30,000 to 200,000 cm⁻¹. α first reaches 10,000 cm⁻¹ at 5.50 eV and 100,000 cm⁻¹ at 7.25 eV.", "The cells' own indices are 1.702, 1.746, 1.715, 1.707, and those cells' mean density is 3.016 g/cm³."]}, "run_times": ["melt and quench on the learned potential PET-MAD-S 1.6 (with VASP's single points, to correct its pressure), 6 runs (100 to 102 atoms): 5,448 to 8,286 s each on 4 vCPUs (AMD EPYC).", "r²SCAN+rVV10 relaxation in VASP, 6 runs (100 to 102 atoms): 187 to 441 s each on 16 vCPUs (AMD EPYC, Intel Xeon).", "r²SCAN response to a field in VASP, 4 runs (100 to 102 atoms): 436 to 1,079 s each on 16 vCPUs (AMD EPYC, Intel Xeon).", "r²SCAN+rVV10 force constants in VASP, 4 runs (100 to 102 atoms): 315 to 1,217 s each on 16 vCPUs (AMD EPYC, Intel Xeon).", "r²SCAN+rVV10 elastic constants in VASP, 5 runs (100 to 102 atoms): 528 to 846 s each on 16 vCPUs (AMD EPYC).", "HSE06 levels in VASP, 4 runs (100 to 102 atoms): 72 to 159 s each on 16 vCPUs (AMD EPYC, Intel Xeon).", "r²SCAN optical spectrum in VASP, 4 runs (100 to 102 atoms): 304 to 514 s each on 16 vCPUs (AMD EPYC).", "r²SCAN+rVV10 elastic constants in VASP, with no result: 695 s on 16 vCPUs (AMD EPYC)."]}